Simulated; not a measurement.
{"fragment": "CH3CHOH", "formula": "C2H5O", "covered_by": "CO*, 8 in the cell, or 7.8 a nm²", "face": "Ir(111)", "about": "Part of a network of reactions for the thermal atomic layer deposition of Ir on itself. The slab was cut from the crystal at rev-vdW-DF2's lattice (a = 3.859 Å), and is 11.1 Å thick, with its lowest 67% of atoms held. In rev-vdW-DF2's tests of this slab with Cl, CO and an adatom, a finer k-mesh than the energies' moved an energy of adsorption by up to 0.02 eV (1.0%), a wider cell (where the site was the same) by 0.05 eV (2.3%), and more held layers by 0.06 eV (2.9%), where the percentages are of those energies' mean size.", "method": "Plane-wave PAW DFT in our DFT code. rev-vdW-DF2 made the structures and vibrations, from starts that learned potentials proposed, and r²SCAN+rVV10, optB88-vdW and RPBE are single points on those structures. optB88-vdW is close kin to rev-vdW-DF2, so their agreement shows little. RPBE has no dispersion, so it binds large fragments too weakly, to the slab and to each other. A star marks what is adsorbed. Energies are electronic, with no zero-point energy unless they say so. PET-MAD ran with D3 dispersion. The slab is Ir96, with its lowest 64 atoms held, in a cell of 1.03 nm² by 27.5 Å, with a dipole correction. Its k-mesh is 2×2 shifted for structures and 3×3 shifted for energies, which are extrapolated from a Gaussian smearing of 0.2 eV. Each energy had a search for lower electronic states. rev-vdW-DF2's also tested for a magnet, and the other methods have spin only where it found one. In a bond or a structure the slab's atoms are marked (s) and the layer's (l), and z is from the slab's highest atom under the layer alone. Atoms count as bonded within 1.22 times the sum of their covalent radii plus 0.1 Å, and hollows of different stacking aren't told apart. Wavenumbers are with the slab held still, so by the reduced mass the stretch of a bond to one of its atoms is too low, by up to about half where that atom is much the lighter. The layer is held still too, so the stretch of a heavy atom's bond to one of its light atoms can be several times too low. The layer's copies are spectators, and whatever the equation names is added to them. Every structure has that same count, which stay whole on the slab but are arranged anew, and its energy is taken against the layer alone, as its own search arranged it, which needn't be the lowest way. What is added can squeeze the spectators into the rest of a small cell, which can cost more than on a wide face at this coverage. Only a metal atom that is added, bare or in a complex, may bond to spectators, and not if one of its ligands is their like. Any other bond to one counts as another species, and so as another step. Whether such a layer would form, or last at a process's temperature, isn't tested here.", "the_layer_alone_in_rev-vdW-DF2": {"copies_by_their_bonds": {"C to 1 Ir": 8}}, "known_errors": ["Against 9 binding energies of H, O and small molecules on Ru, Rh and Ir, derived from measurements, the mean absolute error was 0.33 eV (29% of the mean size) in rev-vdW-DF2, 0.49 (43%) in r²SCAN+rVV10, 0.33 (29%) in optB88-vdW and 0.29 (25%) in RPBE. In rev-vdW-DF2, all of them were too strong. RPBE's error is mostly that of NH₃ and two alkanes, which it binds too weakly or not at all. In rev-vdW-DF2, 7 differences between them of over 0.2 eV (0.61 on average) were 25% off, and 100% had the right sign. So rev-vdW-DF2 missed our pass mark (0.2 eV and 25%, with differences under 50% off and 85% right in sign). Trends between faces are barely tested. No measured case had a halogen, a precursor or a large ligand, or was on Mo or a compound.", "That check is of clean faces. Among spectators only two values were checked, water's binding among O on Ru and CO's barrier to burning among O on Rh (with 0.44 of a layer, against the measured 0.5), and the mean absolute error was 0.18 eV (20% of the mean size) in rev-vdW-DF2, 0.33 (37%) in r²SCAN+rVV10, 0.18 (21%) in optB88-vdW and 0.27 (30%) in RPBE. These are too few for a pass.", "A lower arrangement may exist. A fragment that is no step's reactant has seldom had such a start.", "Of 161 random states and tops on covered faces, a search twice as long from another seed found one lower by over 0.1 eV for 29 (18%), by 1.12 eV at most, and only a higher one for 25. It found one for 1 of the 2 that had none.", "In 14 random cases with no spin in the narrower cells, VASP's r²SCAN+rVV10 gave the saddles' heights over their two ends within 0.008 eV of this program's on average (1.0% of their mean size), and 0.04 eV at worst."], "search": "The learned potential PET-MAD relaxed 72 starts, and then 32 changes to the lowest. Some were set aside, as it bonded to a spectator (1 start). Another learned potential relaxed the lowest again. DFT relaxed 4 of the proposed structures.", "reaction": "2 CH4(g) + H2O(g) → CH3CHOH* + 2.5 H2(g)", "its_energy_eV": {"covered": {"rev-vdW-DF2": 1.66, "r²SCAN+rVV10": 1.56, "optB88-vdW": 1.62, "RPBE": 3.51, "range": "1.95 eV, 93% of their mean size (0.10 eV without RPBE)", "signs": "agree"}, "clean": {"rev-vdW-DF2": 1.14, "r²SCAN+rVV10": 1.11, "optB88-vdW": 1.12, "RPBE": 2.34}}, "rise_from_the_clean_face_eV": {"rev-vdW-DF2": 0.53, "r²SCAN+rVV10": 0.45, "optB88-vdW": 0.5, "RPBE": 1.17, "range": "0.72 eV, 109% of their mean size (0.08 eV without RPBE)", "signs": "agree"}, "in_rev-vdW-DF2": {"bonded": "C to 1 Ir; O to 1 Ir", "bonded_on_the_clean_face": "C to 1 Ir; O to 1 Ir", "bonds_to_the_slab_Å": {"C5–Ir(s)": [2.12], "O7–Ir(s)": [2.23]}, "own_bonds_Å": {"C1–H2": 1.1, "C1–H3": 1.09, "C1–H4": 1.1, "C1–C5": 1.51, "C5–H6": 1.1, "C5–O7": 1.49, "O7–H8": 0.98}, "bader_charge_e": -0.02, "bader_charges_e": {"C1": 0.04, "H2": 0.01, "H3": 0.02, "H4": 0.03, "C5": 0.26, "H6": 0.04, "O7": -1.0, "H8": 0.59}, "work_function_eV": {"the_layer_alone": 6.23, "with_it": 5.76}, "wavenumbers_cm-1": "144 155 177 254 280 323 476 505 575 762 929 986 1057 1113 1210 1308 1356 1405 1409 2922 2956 2979 3055 3541", "to_the_nearest_spectators_Å": ["H8–O(l) 2.04", "H2–C(l) 2.63", "O7–C(l) 3.05"], "structure_Å": "C1 0.00 0.00 2.73; H2 -0.62 0.83 2.35; H3 1.05 0.30 2.66; H4 -0.26 -0.15 3.79; C5 -0.30 -1.25 1.93; H6 0.08 -2.16 2.42; O7 -1.78 -1.34 1.94; H8 -2.06 -2.15 2.42; Ir(s) 0.29 -1.32 -0.10; Ir(s) -2.34 -1.34 -0.22; O(l) -3.05 -3.88 2.89; C(l) 0.53 3.12 1.79; C(l) -3.45 1.21 1.81"}, "run_times": ["a search for a fragment's layers with the learned potential PET-MAD (136 atoms): 3,047 s on 16 vCPUs (AMD EPYC).", "anneals by molecular dynamics, and relaxations with a learned potential, and not DFT (112 atoms): 83 s on one shared H100.", "relaxations with a learned potential, and not DFT, 2 runs (112 to 120 atoms): 1 to 2 s each on one shared H100.", "rev-vdW-DF2 relaxation of a slab in our DFT code, 9 runs (112 to 120 atoms): 79 to 472 s each on 16 vCPUs (AMD EPYC, Intel Xeon).", "rev-vdW-DF2 single point on a slab in our DFT code, with a search for lower electronic states, 3 runs (112 to 120 atoms): 47 to 784 s each on 16 vCPUs (AMD EPYC, Intel Xeon).", "a search for a fragment's poses with the learned potential PET-MAD (104 atoms): 730 s on 16 vCPUs (AMD EPYC).", "a search for a fragment's poses among spectators with the learned potential PET-MAD (120 atoms): 622 s on 16 vCPUs (AMD EPYC).", "r²SCAN+rVV10 single point on a slab in our DFT code, with a search for lower electronic states, 2 runs (112 to 120 atoms): 252 to 358 s each on 16 vCPUs (AMD EPYC).", "optB88-vdW single point on a slab in our DFT code, with a search for lower electronic states, 2 runs (112 to 120 atoms): 72 to 329 s each on 16 vCPUs (AMD EPYC, Intel Xeon).", "RPBE single point on a slab in our DFT code, with a search for lower electronic states, 2 runs (112 to 120 atoms): 49 to 81 s each on 16 vCPUs (AMD EPYC).", "rev-vdW-DF2 force constants of an adsorbate by finite differences in our DFT code, 2 runs (120 atoms): 587 to 1,137 s each on 16 vCPUs (AMD EPYC, Intel Xeon)."]}